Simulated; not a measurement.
{"formula": "La2Ni2Ge", "space_group": "Immm", "property": "plasma frequency and Fermi velocity", "method": {"name": "r²SCAN", "program": "The DFT code and BoltzTraP2 26.3.1", "known_error": "In our tests on 28 metals, its plasma frequencies missed the measured ones by 13% in the median and were mostly too high, most of all in the magnets Fe and FeSn, at 1.7 and 2.6 times the measured."}, "notes": ["BoltzTraP2 interpolated the bands from 908 irreducible k-points. The sums over the Fermi surface are at 300 K, without spin–orbit coupling. The plasma frequency is Drude's, unscreened. All electrons are taken to have one mean free path λ, which isn't calculated. Correlations that make electrons heavier are left out."], "values": {"plasma_frequency_eV": 2.51, "rms_fermi_velocity_1e5_m_per_s": 3.8, "resistivity_times_mean_free_path_1e-16_ohm_m2": 31.5, "lowest_plasma_frequency_eV": 2.35, "highest_plasma_frequency_eV": 2.77, "resistivity_times_mean_free_path_along_best_axis_1e-16_ohm_m2": 27.9, "resistivity_times_mean_free_path_along_worst_axis_1e-16_ohm_m2": 35.1}, "structure": {"cell": {"a": 4.352, "b": 5.407, "c": 8.584}, "sites": [["La", "4i", 0, 0, 0.2986], ["Ni", "4g", 0, 0.2602, 0], ["Ge", "2b", 0, 0.5, 0.5]], "relaxed_in": "r²SCAN", "starting_structure": "a calculated one from the Alexandria database"}, "ground_state": {"method": "r²SCAN", "program": "dft", "energy_above_hull_meV_per_atom": 54, "magnetic_order": "none"}, "notes_on_the_results": {"notes": ["The plasma frequency is 2.77 eV along a, 2.38 along c and 2.35 along b, with a root mean square of 2.51. On their own k-mesh, these sums have 0.34 states per eV and atom at the Fermi level.", "The resistivity times λ is 27.9 × 10⁻¹⁶ Ω m² along a, 32.4 along c and 35.1 along b, with a harmonic mean of 31.5."]}, "run_times": {"this_property": ["r²SCAN single point with band energies, 4 runs (5 atoms, 480 k-points): from 13 s (bands at 130 k-points) to 23 s (bands at 320 k-points) on 4 vCPUs (AMD EPYC), summing to 71 s.", "r²SCAN single point with band energies (5 atoms, 480 k-points, bands at 908 k-points): 12 s on 16 vCPUs (AMD EPYC).", "BoltzTraP2, band interpolation and Boltzmann transport, 3 runs (5 atoms, 5 bands): from 4 s (130 irreducible k-points) to 5 s (908 irreducible k-points) on 4 vCPUs (AMD EPYC), summing to 14 s.", "Together these used 8.9 vCPU-minutes."]}}